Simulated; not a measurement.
{"formula": "MgPdAgIn", "space_group": "F-43m", "property": "plasma frequency and Fermi velocity", "method": {"name": "r²SCAN", "program": "The DFT code and BoltzTraP2 26.3.1", "known_error": "In our tests on 28 metals, its plasma frequencies missed the measured ones by 13% in the median and were mostly too high, most of all in the magnets Fe and FeSn, at 1.7 and 2.6 times the measured."}, "notes": ["BoltzTraP2 interpolated the bands from 104 irreducible k-points. The sums over the Fermi surface are at 300 K, without spin–orbit coupling. The plasma frequency is Drude's, unscreened. All electrons are taken to have one mean free path λ, which isn't calculated. Correlations that make electrons heavier are left out."], "values": {"plasma_frequency_eV": 8.19, "rms_fermi_velocity_1e5_m_per_s": 12.6, "resistivity_times_mean_free_path_1e-16_ohm_m2": 9.32}, "structure": {"cell": {"a": 6.549}, "sites": [["Mg", "4a", 0, 0, 0], ["Pd", "4c", 0.25, 0.25, 0.25], ["Ag", "4d", 0.75, 0.75, 0.75], ["In", "4b", 0.5, 0.5, 0.5]], "relaxed_in": "r²SCAN", "starting_structure": "a calculated one from the Open Quantum Materials Database"}, "ground_state": {"method": "r²SCAN", "program": "dft", "energy_above_hull_meV_per_atom": 9, "magnetic_order": "none"}, "notes_on_the_results": {"notes": ["On their own k-mesh, these sums have 0.28 states per eV and atom at the Fermi level."]}, "run_times": {"this_property": ["r²SCAN single point with band energies, 3 runs (4 atoms, 9×9×9 k-mesh): from 6 s (bands at 45 k-points) to 16 s (bands at 320 k-points) on 4 vCPUs (AMD EPYC), summing to 30 s.", "BoltzTraP2, band interpolation and Boltzmann transport, 2 runs (4 atoms, 3 bands): 11 s (45 irreducible k-points) and 11 s (104 irreducible k-points) on 4 vCPUs (AMD EPYC).", "Together these used 3.5 vCPU-minutes."]}}